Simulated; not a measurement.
{"formula": "Ni2PdPtTe6", "space_group": "R3", "property": "magnetic ground state among collinear orders", "method": {"name": "r²SCAN", "program": "dft", "known_error": "On metals of V to Ni other than oxides and halides in our tests, it told rightly whether a magnet has a net moment or is an antiferromagnet in 82 of 96, made strong magnets' net moments 14% too large on average, and gave moments to 13 of 22 that have no magnetic order. Its competing phases and elements may have used any of our builds. Put on one zero, their energies agreed within 0.13 meV per atom in nine of ten, but about one magnetic run in fifty ended in another state."}, "notes": ["The moments are spins alone, and a site's is that within a sphere whose radius is about 0.4 of its atom's shortest bond.", "A label such as Ni1 counts that element's sites, in the structure's order.", "The values with spin–orbit coupling rest on a further run, with no atom moved and the spins started along c. All the others leave it out.", "The polarisation is averaged over about 0.1 eV, and is negative since it favours the spin of the negative moments.", "Moments that are too large can reverse the polarisation's sign, as they do in iron.", "In our tests r²SCAN made most magnetic metals' net moments too large, a few by over half. A weak moment can be several times too large, and even a large one may not be real."], "caution": "Some of these results are doubtful; see the notes after them.", "structure": {"cell": {"a": 6.76, "c": 17.674}, "sites": [["Ni", "3a", 0, 0, 0], ["Ni", "3a", 0, 0, 0.499], ["Pd", "3a", 0, 0, 0.1987], ["Pt", "3a", 0, 0, 0.6965], ["Te", "9b", 0.0148, 0.3114, 0.0956], ["Te", "9b", 0.019, 0.7068, 0.5958]], "relaxed_in": "r²SCAN", "starting_structure": "a calculated one from the Alexandria database"}, "values": {"magnetic_order": "ferrimagnetic", "kind_of_order_is_decided_in_this_method": false, "net_moment_μB_per_formula_unit": 0.02, "magnetisation_T": 0.001, "site_moments_μB": {"Ni1": -0.35, "Ni2": 0.36}, "spin_polarisation_at_fermi_level_percent": -1, "with_spin_orbit": {"sizes_of_spin_moments_μB": {"Ni": 0.32}}, "without_it_on_the_same_k_points": {"sizes_of_spin_moments_μB": {"Ni": 0.32}}, "list_of_orders": [{"order": "the ground state's order (spins opposed in all of the Ni1–Ni2 pairs at 4.88 Å and all at 4.90 Å)", "energy_meV_per_magnetic_atom": -4.1}, {"order": "no moments", "energy_meV_per_magnetic_atom": 0}]}, "ground_state": {"method": "r²SCAN", "program": "dft", "energy_above_hull_meV_per_atom": 84}, "notes_on_the_results": {"notes": ["By their coarse meshes of k-points, the list's energies can be several meV off.", "The magnetic order is undecided, since the lowest states are too close to rank with confidence. The values are for one of them. Its opposed Ni moments are equal, as in an antiferromagnet, and it counts as ferrimagnetic only because no symmetry relates their sites. Spins are opposed in all of the Ni1–Ni2 pairs at 4.88 Å and in all at 4.90 Å. Only some starts reach its moments, and DFT often gives such a metal moments that the real one lacks, so this one's may not be real.", "This is the lowest state found from 11 collinear starts. The list's distances and energies, per Ni, are from rougher runs with fewer k-points, on the structure relaxed from parallel spins. With the full k-points, and relaxed only where that promised a gain, this state lies 2.8 meV per Ni below the state without moments. Relaxing this order promised next to no gain, so its structure is the one to which the parallel start relaxed."]}}